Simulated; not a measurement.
{"formula": "Sr7SiN6", "space_group": "Pbcn", "property": "effective masses", "method": {"name": "r²SCAN without spin–orbit coupling or phonons, as the bare bands' conductivity masses, averaged over each edge's carriers at 300 K", "program": "The DFT code and BoltzTraP2 26.3.1", "known_error": "We have no test on bands as narrow as its holes', whose masses depend strongly on the functional, and whose real carriers often hop as small polarons, while in our tests the electrons' masses of 12 semiconductors were 8% off HSE06's."}, "notes": ["A carrier's mass is the harmonic mean over directions.", "The distance to the next band is the least at one k-point, among the states within 0.1 eV of the edge.", "Coordinates of k are in the reciprocal axes of the conventional cell.", "The remaining notes are on the crystal's structure and ground state.", "The gap in r²SCAN is typically 20 to 30% too narrow, by our tests."], "caution": "Some of these results are doubtful; see the notes after them.", "values": {"electron_mass_mₑ": 0.38, "electron_masses_by_direction_mₑ": {"along c": 0.35, "along b": 0.37, "along a": 0.42}, "electron_density_of_states_mass_mₑ": 0.37, "effective_density_of_conduction_states_at_300_K_per_cm3": 5.6e+18, "conduction_bottom_at": "Γ", "distance_to_the_next_conduction_band_eV": 0.56, "hole_mass_mₑ": 7.9, "hole_masses_by_direction_mₑ": {"along c": 4.3, "along a": 12, "along b": 16}, "hole_density_of_states_mass_mₑ": 12, "effective_density_of_valence_states_at_300_K_per_cm3": 9.8e+20, "valence_top_at": "zone-boundary point k = (0, 0.5, 0)", "distance_to_the_next_valence_band_eV": 0.0}, "structure": {"cell": {"a": 11.482, "b": 6.543, "c": 13.651}, "sites": [["Sr", "4c", 0, 0.0604, 0.25], ["Sr", "8d", 0.0391, 0.2402, 0.5208], ["Sr", "8d", 0.2055, 0.3871, 0.1271], ["Sr", "8d", 0.2235, 0.3554, 0.875], ["Si", "4c", 0, 0.5723, 0.25], ["N", "8d", 0.0424, 0.4139, 0.351], ["N", "8d", 0.1196, 0.2676, 0.7114], ["N", "8d", 0.1661, 0.0936, 0.0002]], "relaxed_in": "r²SCAN", "starting_structure": "a calculated one from the Materials Project"}, "ground_state": {"method": "r²SCAN", "program": "dft", "energy_above_hull_meV_per_atom": 0, "magnetic_order": "none"}, "notes_on_the_results": {"notes": ["Two bands meet at the valence top, to within 5 meV.", "HSE06 puts the valence top at Γ, so the holes' masses may differ from these."]}, "run_times": {"this_property": ["r²SCAN single point with band energies, 6 runs (56 atoms, 8 k-points): from 55 s (bands at 18 k-points) to 6.5 min (bands at 320 k-points) on 16 vCPUs (Intel Xeon), summing to 15 min.", "r²SCAN single point with band energies (56 atoms, 8 k-points, bands at 1 k-point): 50 s on 4 vCPUs (Intel Xeon).", "BoltzTraP2, band interpolation and Boltzmann transport (56 atoms, 24 bands, 367 irreducible k-points): 7 s on 4 vCPUs (AMD EPYC).", "Together these used 4.1 vCPU-hours."]}}